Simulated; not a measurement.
{"formula": "C18H30Ag6N4O18S2", "space_group": "P-1", "property": "spin–orbit splittings at the band edges", "method": {"name": "r²SCAN with spin–orbit coupling", "program": "dft", "known_error": "In our tests on 11 semiconductors with no atom heavier than tellurium, r²SCAN's split-off energies were typically 5% under the measured ones (in Carrier and Wei, arXiv:cond-mat/0403409), while its gaps are usually too narrow, and its spin splittings have had only one test against measurement (Sakano et al., arXiv:1205.3005)."}, "notes": ["The bands, and so the gap, were made self-consistent with spin–orbit coupling, with no atom moved.", "The crystal has an inversion, which with time reversal keeps every level twofold, so no band's spins are split.", "Coordinates of k are in the reciprocal axes of the conventional cell.", "The remaining notes are on the crystal's structure and ground state.", "r²SCAN+rVV10 puts Cu's and Ag's filled d levels too high, so such a compound's gap is typically 0.6 to 1.1 eV too narrow, and can close."], "caution": "The crystal's structure or ground state is in some doubt; see the notes after the results.", "values": {"r²SCAN_gap_without_the_coupling_eV": 1.98, "r²SCAN_gap_with_the_coupling_eV": 1.96, "valence_top_at": "zone-boundary point k = (0, 0.5, 0)", "conduction_bottom_at": "zone-boundary point k = (0.5, 0.5, 0.5)", "valence_spin_splitting_meV": 0, "valence_spin_splitting_coefficient_α_eV_Å": 0, "conduction_spin_splitting_meV": 0, "conduction_spin_splitting_coefficient_α_eV_Å": 0}, "structure": {"cell": {"a": 7.446, "b": 8.025, "c": 13.763, "alpha": 78.46, "beta": 73.64, "gamma": 71.24}, "sites": [["Ag", "1a", 0, 0, 0], ["Ag", "1f", 0.5, 0, 0.5], ["Ag", "2i", 0.044, 0.3315, 0.9159], ["Ag", "2i", 0.2442, 0.1223, 0.6761], ["C", "2i", 0.1716, 0.8541, 0.3183], ["C", "2i", 0.272, 0.4522, 0.4967], ["C", "2i", 0.3291, 0.3811, 0.4063], ["C", "2i", 0.3357, 0.8843, 0.3519], ["C", "2i", 0.3436, 0.7198, 0.0809], ["C", "2i", 0.3508, 0.5788, 0.6253], ["C", "2i", 0.4029, 0.508, 0.531], ["C", "2i", 0.4519, 0.3524, 0.9012], ["C", "2i", 0.4816, 0.634, 0.6551], ["O", "2i", 0.0179, 0.2465, 0.3433], ["O", "2i", 0.0623, 0.4388, 0.7176], ["O", "2i", 0.1233, 0.641, 0.8051], ["O", "2i", 0.2331, 0.9108, 0.8391], ["O", "2i", 0.2574, 0.6021, 0.0878], ["O", "2i", 0.2745, 0.8828, 0.0626], ["O", "2i", 0.3014, 0.9204, 0.4413], ["O", "2i", 0.3827, 0.2461, 0.1485], ["O", "2i", 0.4939, 0.8702, 0.2852], ["N", "2i", 0.0172, 0.1116, 0.6081], ["N", "2i", 0.3387, 0.2236, 0.9332], ["H", "2i", 0.0072, 0.1937, 0.5419], ["H", "2i", 0.052, 0.987, 0.5888], ["H", "2i", 0.1258, 0.4645, 0.5433], ["H", "2i", 0.1566, 0.9393, 0.2468], ["H", "2i", 0.1878, 0.8153, 0.8285], ["H", "2i", 0.2159, 0.7175, 0.301], ["H", "2i", 0.2278, 0.3383, 0.3808], ["H", "2i", 0.2861, 0.2172, 0.2077], ["H", "2i", 0.3681, 0.8558, 0.846], ["H", "2i", 0.3376, 0.3755, 0.1318], ["H", "2i", 0.3413, 0.1704, 1.0067], ["H", "2i", 0.375, 0.4697, 0.9404], ["H", "2i", 0.4052, 0.1225, 0.8894], ["H", "2i", 0.441, 0.6878, 0.7266], ["H", "2i", 0.4648, 0.3948, 0.8197], ["S", "2i", 0.1123, 0.6048, 0.7068]], "relaxed_in": "r²SCAN+rVV10", "starting_structure": "a measured one from the Crystallography Open Database"}, "ground_state": {"method": "r²SCAN+rVV10", "program": "dft", "energy_above_hull_meV_per_atom": 190, "magnetic_order": "none"}, "notes_on_the_results": {"notes": ["Without the coupling, neither edge is a threefold level that lies clear of the other bands, so no split-off energy is given.", "The remaining notes are on the crystal's structure and ground state.", "Its volume ends 5% smaller than in the measured structure from which it began."]}, "run_times": {"this_property": ["r²SCAN single point, 2 runs (78 atoms): 11 s (18 k-points) and 34 s (75 k-points) on 16 vCPUs (AMD EPYC).", "r²SCAN single point with band energies, 3 runs (78 atoms, 18 k-points): from 27 s (bands at 30 k-points) to 36 s (bands at 51 k-points) on 16 vCPUs (AMD EPYC), summing to 97 s.", "r²SCAN+SOC single point with band energies (78 atoms, 18 k-points, with a search for the band edges over many further k-points): 37 s on 16 vCPUs (AMD EPYC).", "Together these used 48 vCPU-minutes."]}}